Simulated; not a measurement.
{"formula": "Ni2VAl", "space_group": "Fm-3m", "property": "surface energy and work function", "of": {"face": "(1 1 1)", "terminations": ["V, with Ni at 0.83 Å beneath it as cut", "Ni, with Al at 0.83 Å beneath it as cut"]}, "method": {"name": "r²SCAN on a slab", "program": "dft", "known_error": "In our r²SCAN tests, work functions were 0.2 eV too low on average and up to 0.7 (37 faces of 16 crystals), and five elements' mean surface energies within 21% of measurement; compounds' are untested."}, "notes": ["The slab has no spin, so any moment that Ni would take up at the face is left out.", "The surface stress is rough: in our test on one face of a metal, it went from 0.8 to 1.9 N/m with the mesh and the thickness.", "The cut breaks 28.0 Ni–V (2.49 Å), 21.0 Ni–Ni (2.87 Å), 21.0 V–Al (2.87 Å) and 14.0 Ni–Al (2.49 Å) bonds per nm², for the two new faces together.", "The slab's two sides differ, so its energy and stress are their means, and any pair of numbers is in the order of the terminations.", "The slab is bare and stoichiometric. A learned potential (PET-OMat) chose its cut and starting positions, from which r²SCAN relaxed it, with its middle held. A reconstruction may have been missed, and no other thickness was tried."], "values": {"mean_surface_energy_J_per_m2": 2.55, "work_function_eV": [3.56, 3.89], "mean_tensile_surface_stress_averaged_over_directions_N_per_m": 1.6, "outer_atoms_move_out_from_slab_middle_A": [{"V": -0.2}, {"Ni": -0.29}]}, "structure": {"cell": {"a": 5.748}, "sites": [["Ni", "8c", 0.25, 0.25, 0.25], ["V", "4a", 0, 0, 0], ["Al", "4b", 0.5, 0.5, 0.5]], "relaxed_in": "r²SCAN", "starting_structure": "a calculated one from the Materials Project", "slab": {"atoms": 20, "thickness_A": 16.6, "surface_cell": {"a": 4.06, "b": 4.06, "gamma": 120.0}}}, "ground_state": {"method": "r²SCAN", "program": "dft", "energy_above_hull_meV_per_atom": 40, "magnetic_order": "none"}, "notes_on_the_results": {"notes": ["Another cut of this face gives 2.31 J/m²."]}, "run_times": {"this_property": ["The learned potential PET-OMat, first guess at the structure, which DFT may not use (4 atoms): 7 s on 4 vCPUs (Intel Xeon).", "The learned potential PET-OMat, screening and relaxations of candidate slabs, 3 runs (at most 112 atoms): from 30 s (1 face) to 51 s (7 faces) on 16 vCPUs, summing to 1.9 min.", "r²SCAN relaxation in a fixed cell, 4 runs (cell with vacuum): from 16 s (20 atoms, 81 k-points, 5 steps) to 59 s (40 atoms, 54 k-points, 5 steps) on 16 vCPUs (AMD EPYC), summing to 2.2 min.", "r²SCAN single point, 5 runs: from 17 s (20 atoms, 196 k-points, cell with vacuum) to 92 s (40 atoms, 112 k-points, cell with vacuum) on 16 vCPUs (AMD EPYC), summing to 3.5 min.", "r²SCAN single point, 3 runs (4 atoms): from 36 s (3,920 k-points) to 67 s (4,480 k-points) on 4 vCPUs (AMD EPYC), summing to 2.4 min.", "Together these used 2.2 vCPU-hours.", "These runs were for 4 cuts of its faces together."]}}